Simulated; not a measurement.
{"formula": "Sc5Mg4Rh", "space_group": "P4/mmm", "property": "electric field gradients and quadrupole couplings", "method": {"name": "r²SCAN", "program": "dft", "known_error": "In our tests on 74 crystals, none a known magnet or with a U, 83 quadrupole couplings lay typically 10% from the measured ones, but small ones can be far off, and in four salts with nearly degenerate d orbitals Fe's Mössbauer splittings were mostly 1.6 to 3 times too large."}, "notes": ["The gradients are for atoms at rest. Vzz is the tensor's principal value of largest size. A coupling is the size of eQVzz/h, for the isotope's tabulated quadrupole moment Q (Stone, IAEA, INDC(NDS)-0833, 2021). A site's number counts its element's sites in the structure's order.", "The gradients are those of the magnetic state, whose order, uneven filling of the orbitals or slight distortion can give a site a gradient or an asymmetry that the structure's symmetry forbids. Where it makes a site's atoms differ, the largest is given. An NQR line leaves out the hyperfine field of that order, which would split it."], "caution": "Some of these results are doubtful; see the notes after them.", "values": {"sites": {"Sc1": {"Vzz_1e21_V_per_m2": 1.05, "asymmetry": 0.0, "Vzz_axis": "along c", "isotope": "45Sc", "quadrupole_coupling_size_MHz": 5.61, "highest_NQR_line_MHz": 1.2}, "Sc2": {"Vzz_1e21_V_per_m2": 1.06, "asymmetry": 0.0, "Vzz_axis": "along c", "isotope": "45Sc", "quadrupole_coupling_size_MHz": 5.63, "highest_NQR_line_MHz": 1.21}, "Sc3": {"Vzz_1e21_V_per_m2": 1.03, "asymmetry": 0.0, "Vzz_axis": "along c (towards a neighbouring Sc)", "isotope": "45Sc", "quadrupole_coupling_size_MHz": 5.46, "highest_NQR_line_MHz": 1.17}, "Mg1": {"Vzz_1e21_V_per_m2": -0.09, "asymmetry": 0.0, "isotope": "25Mg", "quadrupole_coupling_size_MHz": 0.44, "highest_NQR_line_MHz": 0.132}, "Mg2": {"Vzz_1e21_V_per_m2": 0.13, "asymmetry": 0.0, "isotope": "25Mg", "quadrupole_coupling_size_MHz": 0.636, "highest_NQR_line_MHz": 0.191}, "Rh": {"Vzz_1e21_V_per_m2": -2.6, "asymmetry": 0.0}}}, "structure": {"cell": {"a": 3.356, "c": 19.425}, "sites": [["Sc", "1a", 0, 0, 0], ["Sc", "2g", 0, 0, 0.21], ["Sc", "2g", 0, 0, 0.4223], ["Mg", "2h", 0.5, 0.5, 0.1049], ["Mg", "2h", 0.5, 0.5, 0.3141], ["Rh", "1d", 0.5, 0.5, 0.5]], "relaxed_in": "r²SCAN", "starting_structure": "a calculated one from the Alexandria database"}, "ground_state": {"method": "r²SCAN", "program": "dft", "energy_above_hull_meV_per_atom": 17, "magnetic_order": "ferrimagnetic", "kind_of_order_is_decided_in_this_method": false}, "notes_on_the_results": {"notes": ["At Mg1, Mg2 and Rh, a coarser mesh of k-points may change the gradient by up to a quarter, or by 0.04 × 10²¹ V/m² where it is small.", "The remaining notes are on the crystal's structure and ground state.", "The magnetic order is undecided, since the lowest states are too close to rank with confidence. DFT often gives a metal weak moments that the real one lacks, so this one's may not be real."]}, "run_times": {"this_property": ["r²SCAN single point with electric field gradients, 2 runs (10 atoms, spin-polarised): 32 s (900 k-points) and 46 s (1,734 k-points) on 16 vCPUs (AMD EPYC)."]}}